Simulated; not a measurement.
{"formula": "FeCl2", "space_group": "R-3m", "property": "relaxed structure and ground state", "method": {"name": "vdW-DF2", "program": "VASP 6.6.1", "in_general": "The crystal is relaxed with density functional theory in VASP, a plane-wave PAW code, using vdW-DF2, a nonlocal van der Waals functional, with spin. DFT starts from a learned potential's guess (PET-MAD or PET-OMat) where that lies near the starting structure, and from the starting structure too where the guess goes far. A few collinear magnetic orders are tried wherever a moment survives, and the relaxation keeps the starting symmetry unless such an order lowers it. All this is at 0 K, for perfectly ordered crystals, without zero-point energy, spin–orbit coupling or a Hubbard U. VASP gives the energies, forces and stresses, and our own optimiser moves the atoms and the cell, with the stress corrected for the finite cutoff.", "caveats": ["This functional's exchange is a GGA's, which makes a magnetic insulator's gap far too narrow, or closes it. In our test rev-vdW-DF2 gave NiCl₂ 1.0 eV, where HSE06 gave 4.2.", "The ground state's runs didn't search the filling of the open d or f shell, so a state of lower energy, perhaps with a gap, may have been missed."]}, "notes": ["This functional's exchange is a GGA's, which makes a magnetic insulator's gap far too narrow, or closes it. In our test rev-vdW-DF2 gave NiCl₂ 1.0 eV, where HSE06 gave 4.2."], "caution": "Some of these results are doubtful; see the notes after them.", "values": {"volume_Å3_per_atom": 22.95, "density_g_per_cm3": 3.06, "formation_energy_eV_per_atom": -0.997, "band_gap_eV": 0.0, "magnetic_order": "antiferromagnetic", "net_spin_moment_μB_per_formula_unit": 0.0, "largest_atomic_spin_moment_μB": 3.5}, "structure": {"cell": {"a": 3.658, "c": 17.827}, "sites": [["Fe", "3a", 0, 0, 0], ["Cl", "6c", 0, 0, 0.2545]], "relaxed_in": "vdW-DF2", "starting_structure": "a calculated one from the Materials Project", "before_relaxation": {"space_group": "R-3m", "cell": {"a": 3.526, "c": 18.275}, "sites": [["Fe", "3a", 0, 0, 0], ["Cl", "6c", 0, 0, 0.2579]]}}, "notes_on_the_results": {"notes": ["Relaxed FeCl₂: space group R-3m, 3 atoms in the primitive cell, 22.95 Å³ per atom, 3.06 g/cm³", "Neighbours: Fe has 6 Cl at 2.54 Å [FeCl₆ octahedron]. Cl has 3 Fe at 2.54 Å. The shortest Fe–Fe distance is 3.66 Å.", "The strongest bonds, judged by their lengths, form layers, and the shortest contact between those is Cl–Cl at 3.78 Å.", "Formation energy: −0.997 eV per atom, from ferromagnetic bcc Fe (space group Im-3m) and Cl₂ molecules.", "Magnetism: undecided, since the lowest states are too close to rank with confidence. One has a net moment of 4.0 μB per formula unit, and the results here are for another, which is antiferromagnetic, with no net moment. Spins are parallel out to 3.66 Å, and opposed in all of the Fe–Fe pairs at 6.31 Å and in none at 6.34 Å. The spins form alternating (001) layers, 5.9 Å apart. The moments within atomic spheres, whose radii are about 0.4 of each atom's shortest bond and so grow with it, are Fe ±3.50, Cl ±0.15 μB.", "This is the lowest state found from 13 collinear starts. On the structure relaxed from parallel spins, rougher runs with fewer k-points give the states these energies in meV per Fe, by the share of Fe–Fe pairs that are opposed: this order (none at 3.65 Å and half at 6.32 Å), −1.4; none at 3.65 Å and 1/4 at 6.32 Å, −0.8; parallel, 0; 1/3 at 3.65 Å and 3/4 at 6.32 Å, +25. With each relaxed and with the full k-points, this state lies 2.0 meV per Fe below parallel spins. The list leaves out further states, from +30 up.", "The Fe ions lie on a symmetry axis with their d level partly filled. Uniform strains that split it led to no clearly lower state, but no run started from a Jahn–Teller distortion that alternates from ion to ion. So vdW-DF2 could have missed a gap that needs such a distortion, or an order of the orbitals or charges.", "Band gap (vdW-DF2): none, so it is a metal. The density of states at the Fermi level, averaged over about 0.1 eV, is 1.02 per eV per atom."]}, "run_times": {"this_calculation": ["VASP, vdW-DF2 single point, 20 runs (light settings): from 18 s (3 atoms, 64 k-points, spin-polarised) to 6.7 min (6 atoms, 128 k-points, spin-polarised) on 16 vCPUs, summing to 42 min.", "The learned potential PET-OMat, finite-difference Hessian to precondition DFT's relaxation, 4 runs: from 8 s to 9 s (both of those: 3 atoms) on 4 vCPUs (Intel Xeon), summing to 34 s.", "VASP, vdW-DF2 relaxation, 5 runs (spin-polarised): from 2.0 min (3 atoms, 256 k-points, 3 steps) to 9.7 min (3 atoms, 1,936 k-points, 3 steps) on 16 vCPUs (AMD EPYC), summing to 29 min.", "VASP, vdW-DF2 single point with band energies (6 atoms, 968 k-points, bands at 88 k-points, spin-polarised): 3.2 min on 16 vCPUs (AMD EPYC).", "Together these used 20 vCPU-hours."]}}